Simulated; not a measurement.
{"formula": "BaBi2Ga2O7", "space_group": "C2", "property": "Raman spectrum", "method": {"name": "harmonic modes at Γ, from force constants, Born charges and Raman tensors by perturbation theory in r²SCAN, with Placzek's formula for a powder's areas at 532 nm and 300 K, off resonance", "program": "The DFT code, with our own scripts for the modes, their symmetries and their areas", "known_error": "In our tests on 40 insulators, half of 110 measured Raman lines were met within 1.4%, and nine in ten within 7%; the line of largest area was the one that is measured strongest in 8 of 10 crystals (whose spectra we took from memory), and no efficiency was set against a measured one."}, "notes": ["Strongest means of largest area. Widths aren't calculated, and a narrow line may stand taller.", "Only a few kinds of bond are examined in naming a mode's motion, so it may also stretch others.", "The vibrations are calculated without spin–orbit coupling, which can shift them with such heavy atoms.", "Stability away from Γ wasn't calculated.", "The remaining notes are on the crystal's structure and ground state.", "With spin–orbit coupling a gap in r²SCAN is usually too narrow, so it needn't be nearer the real one than the gap without."], "caution": "Some of these results are doubtful; see the notes after them.", "structure": {"cell": {"a": 9.858, "b": 5.453, "c": 8.574, "beta": 111.51}, "sites": [["Ba", "2a", 0, 0, 0], ["Bi", "4c", 0.2115, 0.9691, 0.6447], ["Ga", "4c", 0.0586, 0.5046, 0.719], ["O", "2b", 0, 0.6159, 0.5], ["O", "4c", 0.0827, 0.1714, 0.7436], ["O", "4c", 0.0816, 0.5966, 0.198], ["O", "4c", 0.2275, 0.6848, 0.8127]], "relaxed_in": "r²SCAN", "starting_structure": "a calculated one from the Alexandria database"}, "values": {"lines_allowed_by_symmetry": 33, "strongest_line_cm-1": 558, "strongest_line_percent_of_area": 23, "strongest_line_efficiency_1e-9_per_cm_per_sr": 200, "total_efficiency_1e-9_per_cm_per_sr": 880, "lines": [{"frequency_cm-1": 43, "symmetry": "B", "area_percent_of_strongest": null, "kinetic_energy_and_motion": "Bi 65%, O 20%"}, {"frequency_cm-1": 51, "symmetry": "A", "area_percent_of_strongest": 9, "kinetic_energy_and_motion": "Bi 67%, O 17%, Ga 15%"}, {"frequency_cm-1": 77, "symmetry": "A", "area_percent_of_strongest": 98, "kinetic_energy_and_motion": "Bi 81%, O 16%"}, {"frequency_cm-1": 84, "symmetry": "B", "area_percent_of_strongest": 28, "kinetic_energy_and_motion": "Ba 60%, Bi 22%, O 16%"}, {"frequency_cm-1": 89, "symmetry": "A", "area_percent_of_strongest": 7, "kinetic_energy_and_motion": "Ba 73%, Bi 21%"}, {"frequency_cm-1": 100, "symmetry": "B", "area_percent_of_strongest": 7, "kinetic_energy_and_motion": "O 49%, Ba 25%, Ga 19%"}, {"frequency_cm-1": 118, "symmetry": "B", "area_percent_of_strongest": 3, "kinetic_energy_and_motion": "Ba 72%"}, {"frequency_cm-1": 124, "symmetry": "A", "area_percent_of_strongest": 5, "kinetic_energy_and_motion": "O 53%, Bi 21%, Ga 18%"}, {"frequency_cm-1": 131, "symmetry": "B", "area_percent_of_strongest": 1, "kinetic_energy_and_motion": "Ga 52%, Bi 32%, O 15%"}, {"frequency_cm-1": 153, "symmetry": "B", "area_percent_of_strongest": 7, "kinetic_energy_and_motion": "O 55%, Ga 25%, Bi 18%"}, {"frequency_cm-1": 172, "symmetry": "A", "area_percent_of_strongest": 2, "kinetic_energy_and_motion": "O 54%, Ga 30%, Bi 16%; bends Ga₂O₇ groups"}, {"frequency_cm-1": 190, "symmetry": "B", "area_percent_of_strongest": 4, "kinetic_energy_and_motion": "O 83%"}, {"frequency_cm-1": 200, "symmetry": "A", "area_percent_of_strongest": 20, "kinetic_energy_and_motion": "O 53%, Ga 34%; bends Ga₂O₇ groups"}, {"frequency_cm-1": 211, "symmetry": "B", "area_percent_of_strongest": 5, "kinetic_energy_and_motion": "O 85%"}, {"frequency_cm-1": 220, "symmetry": "A", "area_percent_of_strongest": 7, "kinetic_energy_and_motion": "O 80%, Ga 17%; bends Ga₂O₇ groups"}, {"frequency_cm-1": 236, "symmetry": "A", "area_percent_of_strongest": 4, "kinetic_energy_and_motion": "O 54%, Ga 38%; bends Ga₂O₇ groups"}, {"frequency_cm-1": 244, "symmetry": "A", "area_percent_of_strongest": 28, "kinetic_energy_and_motion": "O 51%, Ga 47%; bends Ga₂O₇ groups"}, {"frequency_cm-1": 252, "symmetry": "B", "area_percent_of_strongest": 2, "kinetic_energy_and_motion": "Ga 47%, O 42%; bends Ga₂O₇ groups"}, {"frequency_cm-1": 258, "symmetry": "B", "area_percent_of_strongest": 2, "kinetic_energy_and_motion": "O 61%, Ga 37%; bends Ga₂O₇ groups"}, {"frequency_cm-1": 357, "symmetry": "A", "area_percent_of_strongest": 30, "kinetic_energy_and_motion": "O 67%, Ga 33%; stretches Ga–O symmetrically"}, {"frequency_cm-1": 436, "symmetry": "B", "area_percent_of_strongest": 3, "kinetic_energy_and_motion": "O 85%; bends Ga₂O₇ groups"}, {"frequency_cm-1": 445, "symmetry": "A", "area_percent_of_strongest": 29, "kinetic_energy_and_motion": "O 85%; bends Ga₂O₇ groups"}, {"frequency_cm-1": 466, "symmetry": "B", "area_percent_of_strongest": 12, "kinetic_energy_and_motion": "O 91%; bends Ga₂O₇ groups"}, {"frequency_cm-1": 488, "symmetry": "A", "area_percent_of_strongest": 2, "kinetic_energy_and_motion": "O 92%; bends Ga₂O₇ groups"}, {"frequency_cm-1": 499, "symmetry": "B", "area_percent_of_strongest": 3, "kinetic_energy_and_motion": "O 90%; bends Ga₂O₇ groups"}, {"frequency_cm-1": 558, "symmetry": "A", "area_percent_of_strongest": 100, "kinetic_energy_and_motion": "O 90%; bends Ga₂O₇ groups"}, {"frequency_cm-1": 584, "symmetry": "A", "area_percent_of_strongest": "<1", "kinetic_energy_and_motion": "O 85%, Ga 15%; stretches Ga–O antisymmetrically"}, {"frequency_cm-1": 587, "symmetry": "B", "area_percent_of_strongest": 2, "kinetic_energy_and_motion": "O 85%, Ga 15%; stretches Ga–O antisymmetrically"}, {"frequency_cm-1": 610, "symmetry": "B", "area_percent_of_strongest": 1, "kinetic_energy_and_motion": "O 89%; stretches Ga–O antisymmetrically"}, {"frequency_cm-1": 618, "symmetry": "A", "area_percent_of_strongest": 2, "kinetic_energy_and_motion": "O 89%; stretches Ga–O antisymmetrically"}, {"frequency_cm-1": 675, "symmetry": "B", "area_percent_of_strongest": 3, "kinetic_energy_and_motion": "O 95%; stretches Ga–O"}, {"frequency_cm-1": 687, "symmetry": "A", "area_percent_of_strongest": 13, "kinetic_energy_and_motion": "O 97%; stretches Ga–O"}, {"frequency_cm-1": 759, "symmetry": "B", "area_percent_of_strongest": "<1", "kinetic_energy_and_motion": "O 95%; stretches Ga–O antisymmetrically"}], "optical_modes_by_where_symmetry_allows_them": {"Raman and infrared": "16A + 17B"}, "mean_electronic_permittivity": 3.7}, "ground_state": {"method": "r²SCAN", "program": "dft", "energy_above_hull_meV_per_atom": 41, "magnetic_order": "none"}, "notes_on_the_results": {"notes": ["Its lines under 50 cm⁻¹ aren't counted among the strongest, in the shares or in the efficiencies. They lie close to the laser's own line, and their areas go nearly as the inverse square of an unsure frequency. As calculated, and in percent of the strongest line above 50 cm⁻¹, the area is 45 at 43 cm⁻¹.", "The line at 77 cm⁻¹ is 98% as strong as the strongest, so a small error could make them change places.", "In the vibration at 558 cm⁻¹, with the largest move of an atom taken as 0.1 Å, the first-order changes of length include −0.02 to +0.05 Å for Ga–O (1.83 to 1.85 Å long), −0.01 to +0.10 Å for Bi–O (2.08 to 2.11 Å long, and changing most at 2.08) and −0.08 to −0.04 Å for Ba–O (2.71 to 2.77 Å long, and changing most at 2.71).", "For the three strongest lines above 50 cm⁻¹, the sites with at least 15% of the kinetic energy are: O4 (42%) and O3 (35%) in the A line at 558 cm⁻¹; Bi (81%) in the A line at 77 cm⁻¹; O1 (57%) and Ga (33%) in the A line at 357 cm⁻¹. An element's sites are numbered in the structure's order.", "Polar modes are given at their transverse frequencies, with only the Raman area that is scattered within about 15 cm⁻¹ of those. Their longitudinal and oblique waves scatter at other frequencies, up to 773 cm⁻¹, and are left out of the lines, the total and the shares.", "The remaining notes are on the crystal's structure and ground state.", "Without spin–orbit coupling, a wide gap in r²SCAN of an oxide of Bi is typically within about 10% of the measured edge of absorption."]}, "run_times": {"this_property": ["r²SCAN DFPT Γ-point phonons, permittivity and Born charges with their ground state (12 atoms, 48 k-points, further k-points of its own for the field's response): 25 s on 16 vCPUs (AMD EPYC).", "r²SCAN DFPT Raman tensors and χ⁽²⁾ with their ground state (12 atoms, 18 k-points, 48-point k-mesh for the density and further k-points of its own for the field's response): 78 s on 16 vCPUs (Intel Xeon).", "Together these used 27 vCPU-minutes."]}}